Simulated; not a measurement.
{"formula": "ZnGa5", "space_group": "P4/mmm", "property": "electric field gradients and quadrupole couplings", "method": {"name": "r²SCAN", "program": "dft", "known_error": "In our tests on 74 crystals, 83 quadrupole couplings of various elements lay typically 10% from the measured ones, and within 25% four times in five, though small ones can be far off."}, "caution": "Some of these results are doubtful; see the notes after them.", "structure": {"cell": {"a": 2.891, "c": 12.329}, "sites": [["Zn", "1a", 0, 0, 0], ["Ga", "1d", 0.5, 0.5, 0.5], ["Ga", "2g", 0, 0, 0.3287], ["Ga", "2h", 0.5, 0.5, 0.1558]], "relaxed_in": "r²SCAN", "starting_structure": "a guess, made by putting other elements into a known structure and scaling its cell"}, "values": {"sites": null}, "ground_state": {"method": "r²SCAN", "program": "dft", "energy_above_hull_meV_per_atom": 128, "magnetic_order": "none"}, "notes_on_the_results": {"notes": ["The gradients are for atoms at rest. Vzz is the tensor's principal value of largest size, in 10²¹ V/m², and η its asymmetry. C_Q is the size of eQVzz/h, for ⁶⁹Ga, which has spin 3/2 and Q = +171 mb (Stone, IAEA, INDC(NDS)-0833, 2021). A site's number counts its element's sites in the structure's order. None is given as a value, since a gradient at Ga didn't settle.", "At Ga1, Vzz = +0.35 along c and η = 0, so ⁶⁹Ga has C_Q = 1.43 MHz and its NQR line at 0.714 MHz. A coarser mesh of k-points changes it by 22%.", "At Ga2, Vzz = +0.53 along c and η = 0, so ⁶⁹Ga has C_Q = 2.18 MHz and its NQR line at 1.09 MHz. A coarser mesh of k-points changes it by 20%.", "The gradient at Ga3 didn't settle, since its Vzz of about +0.14 changes by 0.06 on a coarser mesh of k-points.", "By Löwdin's projections, Ga1's p orbital along the axis of Vzz holds 0.59 electrons, and the two across it 0.59 each on average; Ga2's p orbital along the axis of Vzz holds 0.57 electrons, and the two across it 0.59 each on average. These counts move charge from anions to cations, so they compare only between sites with like neighbours, and to about 0.03 electron. In our tests an imbalance of under 0.2 electron followed the gradient poorly.", "Vzz at other sites: Zn −0.03. Vzz at Zn is unsure, since it changes much with the k-points.", "At another element's site that isn't called unsure, a coarser mesh of k-points may change the gradient by up to a quarter, or by 0.04 × 10²¹ V/m² where it is small."]}, "run_times": {"this_property": ["r²SCAN single point with electric field gradients (6 atoms, 3,920 k-points): 6 s on 16 vCPUs (AMD EPYC).", "r²SCAN single point with electric field gradients (6 atoms, 1,936 k-points): 40 s on 4 vCPUs (Intel Xeon).", "r²SCAN single point (6 atoms, 864 k-points): 23 s on 4 vCPUs (Intel Xeon).", "Together these used 5.8 vCPU-minutes."]}}